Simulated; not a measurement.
{"formula": "Y5ScSb6", "space_group": "C2/m", "property": "relaxed structure and formation energy", "method": {"name": "r²SCAN+rVV10", "program": "dft"}, "notes": ["A learned potential took the relaxation's first steps, and DFT finished it. No distortion of lower symmetry was looked for, except any that an order of spins or orbitals brings, so the crystal may be unstable against one.", "The values with spin–orbit coupling rest on a further run, with no atom moved. All the others leave it out.", "The hull is built from a list of measured and predicted phases of these elements, in the same method. Most of those were relaxed by a learned potential and then loosely by DFT, which in a few left the potential's cell as it was.", "In our tests the cohesive energies of 22 transition metals missed by 0.4 eV per atom on average, and a compound carries its elements' errors in proportion.", "The states at the Fermi level are averaged over about 0.1 eV.", "A label such as Y1 counts that element's sites, in the structure's order.", "The formation energy is relative to hcp Y (ferromagnetic in r²SCAN+rVV10, unlike the real metal; the moments lower that metal by about 40 meV per Y atom), hcp Sc (ferromagnetic in r²SCAN+rVV10, unlike the real metal; the moments lower that metal by about 40 meV per Sc atom) and rhombohedral Sb.", "Our list of phases has no other structure of this formula, so none was compared."], "structure": {"cell": {"a": 7.51, "b": 13.006, "c": 7.516, "beta": 109.47}, "sites": [["Y", "2a", 0, 0, 0], ["Y", "4g", 0, 0.3304, 0], ["Y", "4h", 0, 0.1658, 0.5], ["Sc", "2d", 0, 0.5, 0.5], ["Sb", "4i", 0.2573, 0, 0.747], ["Sb", "8j", 0.2439, 0.3372, 0.7442]], "relaxed_in": "r²SCAN+rVV10", "before_relaxation": {"source": "a calculated one from the Alexandria database", "space_group": "C2/m", "cell": {"a": 7.544, "b": 13.07, "c": 7.544, "beta": 109.51}, "sites": [["Y", "2a", 0, 0, 0], ["Y", "4g", 0, 0.3299, 0], ["Y", "4h", 0, 0.1655, 0.5], ["Sc", "2d", 0, 0.5, 0.5], ["Sb", "4i", 0.2579, 0, 0.7474], ["Sb", "8j", 0.2435, 0.3374, 0.7439]]}}, "values": {"formation_energy_eV_per_atom": -1.349, "energy_above_hull_meV_per_atom": 10, "cohesive_energy_eV_per_atom": 4.91, "band_gap_eV": 0.0, "states_at_fermi_level_per_eV_per_atom": 0.12, "unenhanced_sommerfeld_coefficient_mJ_per_K2_per_mol_of_atoms": 0.27, "density_g_per_cm3": 5.85, "volume_Å3_per_atom": 28.84, "magnetic_order": "none", "formation_energy_with_spin_orbit_eV_per_atom": -1.35, "band_gap_with_spin_orbit_eV": 0.0, "states_at_fermi_level_with_spin_orbit_per_eV_per_atom": 0.12, "dimensions_of_bonding": 3, "is_polar": false, "nearest_neighbours_Å": {"Sc–Sb": 2.99, "Y–Sb": 3.07}, "neighbours": {"Y1": "6 Sb (4 at 3.07 and 2 at 3.13 Å) [octahedron]", "Y2": "6 Sb (2 at 3.07, 2 at 3.08 and 2 at 3.11 Å) [octahedron]", "Y3": "6 Sb (4 at 3.07 and 2 at 3.08 Å) [octahedron]", "Sc": "6 Sb (4 at 2.99 and 2 at 3.00 Å) [octahedron]", "Sb1": "1 Sc at 3.00 Å and 5 Y (2 at 3.07, 2 at 3.08 and 1 at 3.13 Å)", "Sb2": "1 Sc at 2.99 Å and 5 Y (3 at 3.07, 1 at 3.08 and 1 at 3.11 Å)"}, "lowest_mixture_of_other_formulas": [{"formula": "YSb", "space_group": "Fm-3m", "share_of_atoms": 0.833, "formation_energy_eV_per_atom": -1.405, "structure_is_from": "the Materials Project"}, {"formula": "ScSb", "space_group": "Fm-3m", "share_of_atoms": 0.167, "formation_energy_eV_per_atom": -1.13, "structure_is_from": "the Materials Project"}], "energy_above_that_mixture_meV_per_atom": 10}, "notes_on_the_results": {"notes": ["The relaxed crystal is itself among the listed phases, one from Alexandria.", "No lower state came from starting with parallel spins."], "on_the_method": {"known_error": "On compounds with a large volume per atom in our tests, it missed measured formation enthalpies by 0.06 eV per atom and volumes by 1.7% on average. Its competing phases and elements may have used any of our builds. Put on one zero, their energies agreed within 0.13 meV per atom in nine of ten, but about one magnetic run in fifty ended in another state."}}, "run_times": {"relaxation_and_ground_state": ["The learned potential PET-MAD, first guess at the structure, which DFT may not use (12 atoms): 12 s on 4 vCPUs (AMD EPYC).", "r²SCAN+rVV10 single point (12 atoms, 3×3×3 k-mesh, spin-polarised): 24 s on 4 vCPUs (Intel Xeon).", "r²SCAN+rVV10 single point, 4 runs (12 atoms): from 5 s (96 k-points, light settings) to 20 s (256 k-points) on 16 vCPUs, summing to 43 s.", "r²SCAN+rVV10 relaxation (12 atoms, 5×5×5 k-mesh, 4 steps): 15 s on 16 vCPUs (AMD EPYC).", "r²SCAN+rVV10 single point with band energies (12 atoms, 135 k-points, bands at 211 k-points): 15 s on 16 vCPUs (AMD EPYC).", "r²SCAN+rVV10 single point with density of states (12 atoms, 63 k-points, 504-point k-mesh for the density of states): 9 s on 16 vCPUs (AMD EPYC).", "r²SCAN+rVV10+SOC single point with density of states (12 atoms, 63 k-points, 504-point k-mesh for the density of states): 53 s on 16 vCPUs (AMD EPYC).", "Together these used 38 vCPU-minutes."]}}